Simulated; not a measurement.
{"formula": "YAl3", "space_group": "P6_3/mmc", "property": "phonon-limited electrical resistivity", "method": {"name": "Harmonic phonons and their coupling to the electrons by linear response in r²SCAN, without spin–orbit coupling, and then the Boltzmann equation, whose result our own script scales to the converged plasma energy", "program": "dft", "known_error": "In our tests it gave 0.35 to 1.6 times the measured resistivities of 37 compounds, and typically 0.85 times."}, "notes": ["The mesh of phonons stands for a supercell 13 Å wide. The electrons' smearing of 0.4 eV, with which the phonons were calculated, can hide a weak charge-density wave. For the sums over the Fermi surface, the phonons and their coupling were interpolated onto a much denser mesh.", "The resistivity that is given without an axis is the inverse of the conductivity's mean over directions, the mean free path is a mean too, and the plasma energy a root mean square.", "In our tests on 20 superconductors, λ in r²SCAN was typically 1.5 times the value inferred from experiment."], "caution": "Some of these results are doubtful; see the notes after them.", "structure": {"cell": {"a": 6.287, "c": 4.589}, "sites": [["Y", "2c", "1/3", "2/3", 0.25], ["Al", "6h", 0.8553, 0.7106, 0.25]], "relaxed_in": "r²SCAN", "starting_structure": "a calculated one from the Materials Project"}, "values": {"resistivity_300K_microohm_cm": 15, "resistivity_by_axis_300K_microohm_cm": {"a": 23, "c": 9.2}, "resistivity_rise_300K_percent_per_K": 0.39, "resistivity_77K_microohm_cm": 1.7, "resistivity_of_8nm_wire_along_best_of_three_axes_300K_microohm_cm": 16, "current_weighted_mean_free_path_300K_nm": 12, "drude_lifetime_300K_fs": 16, "electronic_thermal_conductivity_by_wiedemann_franz_300K_W_per_m_K": 48, "plasma_energy_eV": 4.5, "plasma_energy_by_axis_eV": {"a": 3.6, "c": 5.8}, "root_mean_square_fermi_speed_1e6_m_per_s": 0.68, "states_of_both_spins_at_fermi_level_per_eV_per_atom": 0.32, "electron_phonon_coupling_lambda": 0.27, "transport_electron_phonon_coupling": 0.28, "phonon_energy_below_which_half_of_the_transport_coupling_lies_meV": 26, "phonon_energy_below_which_half_of_the_resistivity_at_77K_lies_meV": 17}, "ground_state": {"method": "r²SCAN", "program": "dft", "energy_above_hull_meV_per_atom": 0, "magnetic_order": "none"}, "notes_on_the_results": {"notes": ["In μΩ cm, the resistivity is 1207 times the transport coupling, λ_tr, over the square of the plasma energy in eV, times 0.91 for how fully 300 K excites the phonons, and times 0.99 for the rest: the current favours the states that scatter least, and the bands change within kT of the Fermi level. The rise with temperature and the value at 77 K are by Ziman's formula, which at 77 K lay 10 to 80% above the full Boltzmann equation in our tests.", "The wire is a square one along c, the best of three directions at right angles, whose walls scatter every electron diffusely. Wires in other directions may differ: in our two tests on cubic metals, they gave up to 7% more in NiAl, and about twice as much in ReO₃.", "The mean free path isn't scaled to the converged plasma energy, and its convergence with the mesh for the Fermi surface wasn't checked. With an eighth of the points on the mesh for the Fermi surface, the resistivity comes out within 1%, and the wire's differs by under 1%. The full mesh's density of states is within 3% of the converged one. The phonons' own mesh wasn't refined. At q = (0, 0, 0.5) and q = (0.5, 0, 0.5) in the reciprocal axes of the cell that is given, where a distortion would double the primitive cell, the phonons are merely interpolated, so an instability there could be missed."]}, "run_times": {"this_property": ["r²SCAN single point, 2 runs (8 atoms): 3 s (80 k-points) and 5 s (704 k-points) on 4 vCPUs (Intel Xeon 6975P-C).", "r²SCAN relaxation, 2 runs (8 atoms, 5 steps): 11 s (288 k-points) and 16 s (704 k-points) on 4 vCPUs (Intel Xeon).", "r²SCAN DFPT electron–phonon coupling with its ground state, Boltzmann resistivity and Eliashberg equations (8 atoms, 324 k-points, 12-point q-mesh, 6,144-point fine k- and q-mesh): 9.3 min on 16 vCPUs (AMD EPYC).", "Together these used 2.5 vCPU-hours."]}}